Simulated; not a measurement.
{"formula": "Cu2MgSiSe2S2", "space_group": "C2", "property": "Seebeck coefficient against doping and temperature", "of": {"carriers": "electrons"}, "method": {"name": "Boltzmann equation at a constant relaxation time, on HSE06's bands with spin–orbit coupling, as our own script fitted them to its levels and r²SCAN's", "program": "The DFT code and BoltzTraP2 26.3.1", "known_error": "In our only tests with gaps over 1 eV in r²SCAN, on three oxides and TiCoSb, whose gaps reach 2.2 eV, it fell short of all 14 measured coefficients, typically by a third."}, "notes": ["BoltzTraP2 interpolated the bands from 481 k-points that symmetry leaves distinct, and misses further points near the edges by about 2 meV.", "Each mass is that of one parabolic band with as many electrons and the same conductivity or Seebeck coefficient.", "The values without an axis are for grains of all orientations side by side. In so low a symmetry the axes are the conductivity's principal ones, which are found anew at each doping and temperature.", "While one sign of carrier conducts, the coefficient depends on how the relaxation time changes with energy, and not on its length. The second set of values has scattering in proportion to the density of states, which in doped crystals missed measurements by more, nearly always falling short, and sometimes had the wrong sign.", "Doping only moves the Fermi level in the static crystal's bands, which is crude at 10²¹ per cm³. Phonon drag and polarons are left out, and whether the crystal can be so doped or so heated isn't calculated.", "The remaining notes are on the crystal's structure and ground state.", "r²SCAN puts Cu's and Ag's filled d levels too high, so such a compound's gap is typically 0.6 to 1.1 eV too narrow, and can close."], "caution": "Some of these results are doubtful; see the notes after them.", "values": {"net_doping_per_cm3": [1e+18, 1e+19, 1e+20, 1e+21], "seebeck_coefficient_microvolt_per_K": {"300 K": [-300, -126, -33, null], "600 K": [-392, -203, -77, null], "900 K": [-460, -269, -136, null]}, "seebeck_coefficient_with_scattering_by_density_of_states_microvolt_per_K": {"300 K": [-249, -87, -5, null], "600 K": [-336, -150, -13, null], "900 K": [-388, -196, -35, null]}, "seebeck_coefficient_by_axis_microvolt_per_K": {"best conducting": {"300 K": [-300, -126, -33, null], "600 K": [-392, -204, -79, null], "900 K": [-462, -271, -141, null]}, "second": {"300 K": [-300, -126, -33, null], "600 K": [-392, -203, -78, null], "900 K": [-461, -271, -140, null]}, "third": {"300 K": [-301, -127, -32, null], "600 K": [-392, -203, -74, null], "900 K": [-457, -266, -125, null]}}, "conductivity_over_relaxation_time_1e18_per_ohm_m_s": {"300 K": [0.12, 1.2, 9.0, null], "600 K": [0.11, 1.1, 8.5, null], "900 K": [0.1, 0.97, 7.6, null]}, "conductivity_over_relaxation_time_by_axis_1e18_per_ohm_m_s": {"best conducting": {"300 K": [0.13, 1.2, 9.2, null], "600 K": [0.12, 1.1, 8.8, null], "900 K": [0.1, 1.0, 7.9, null]}, "second": {"300 K": [0.12, 1.2, 9.1, null], "600 K": [0.11, 1.1, 8.6, null], "900 K": [0.1, 0.98, 7.8, null]}, "third": {"300 K": [0.12, 1.1, 8.7, null], "600 K": [0.11, 1.1, 8.2, null], "900 K": [0.096, 0.93, 7.2, null]}}, "fermi_level_above_the_conduction_band_bottom_eV": {"300 K": [-0.02, 0.07, 0.3, null], "600 K": [-0.1, 0.03, 0.28, null], "900 K": [-0.22, -0.02, 0.24, null]}, "conductivity_mass_in_electron_masses": {"300 K": [0.23, 0.24, 0.31, null], "600 K": [0.25, 0.26, 0.33, null], "900 K": [0.28, 0.29, 0.37, null]}, "seebeck_mass_in_electron_masses": {"300 K": [0.22, 0.22, 0.24, null], "600 K": [0.23, 0.23, 0.29, null], "900 K": [0.26, 0.26, 0.38, null]}, "highest_power_factor_over_relaxation_time_1e10_W_per_m_K2_s": {"300 K": 4.8, "600 K": 21, "900 K": 47}, "doping_at_that_power_factor_per_cm3": {"300 K": 4e+20, "600 K": 5e+20, "900 K": 7e+20}, "seebeck_coefficient_at_that_power_factor_microvolt_per_K": {"300 K": -47, "600 K": -90, "900 K": -124}, "with_a_coefficient_of_at_least_100_microvolt_per_K": {"highest_power_factor_over_relaxation_time_1e10_W_per_m_K2_s": {"300 K": 1.9, "600 K": 5.1}, "doping_at_that_power_factor_per_cm3": {"300 K": 9e+18, "600 K": 3e+19}, "seebeck_coefficient_at_that_power_factor_microvolt_per_K": {"300 K": -136, "600 K": -134}}, "gap_of_these_bands_eV": 2.46}, "structure": {"cell": {"a": 11.84, "b": 5.529, "c": 5.541, "beta": 117.09}, "sites": [["Cu", "4c", 0.2504, 0, 0.2787], ["Mg", "2a", 0, 0.5118, 0], ["Si", "2b", 0, 0.9853, 0.5], ["Se", "4c", 0.1303, 0.2221, 0.8578], ["S", "4c", 0.1239, 0.7693, 0.3985]], "relaxed_in": "r²SCAN", "starting_structure": "a calculated one from the Open Quantum Materials Database"}, "ground_state": {"method": "r²SCAN", "program": "dft", "energy_above_hull_meV_per_atom": 22, "magnetic_order": "none"}, "notes_on_the_results": {"notes": ["The bands are r²SCAN's, corrected by a fit to HSE06's own levels at 62 k-points. Near the edges the fit misses a point that is left out of it by about 8 meV, on average.", "The bands have a gap of 2.46 eV, against a gap of 1.67 eV in r²SCAN with spin–orbit coupling.", "Within 0.3 eV of their bottom, the conduction bands have minima at Γ (one valley).", "A null Seebeck coefficient at one doping is where the Fermi level would lie over 0.5 eV beyond the gap, which wasn't calculated.", "The highest power factor is sought among the dopings of 10¹⁷ to 10²¹ per cm³ that give the coefficient the carriers' own sign, and leave the Fermi level within 0.5 eV of the gap. At 300, 600 and 900 K it is still rising at one of those limits. At 300 and 600 K its coefficient is under 100 μV/K in size, so the carriers' own conduction of heat would leave a poor thermoelectric."]}, "run_times": {"this_property": ["r²SCAN+SOC single point with band energies, 7 runs (8 atoms, 60 k-points): from 9 s (bands at 10 k-points) to 32 s (bands at 132 k-points) on 16 vCPUs (AMD EPYC), summing to 2.5 min.", "Gaussian-process model of a hybrid's correction to the bands, 4 runs: 4 to 5 s each on 4 vCPUs (Intel Xeon), summing to 18 s.", "HSE06+SOC single point with band energies, 3 runs (8 atoms, 3×3×3 k-mesh, light settings): from 87 s (bands at 16 k-points) to 1.8 min (bands at 20 k-points) on 16 vCPUs (AMD EPYC), summing to 4.7 min.", "BoltzTraP2, band interpolation and Boltzmann transport (8 atoms, 14 bands, 481 irreducible k-points): 8 s on 4 vCPUs (Intel Xeon).", "BoltzTraP2, band interpolation and search for valleys (8 atoms, 14 bands, 481 irreducible k-points): 5 s on 4 vCPUs (Intel Xeon).", "Together these used 2.0 vCPU-hours."]}}